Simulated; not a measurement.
{"formula": "SnSbSe4", "space_group": "P2/m", "property": "Mössbauer parameters", "of": {"nucleus": "121Sb"}, "method": {"name": "r²SCAN+rVV10", "program": "dft", "known_error": "In our tests its isomer shifts missed 16 measured ones by 0.5 mm/s on average, and its quadrupole couplings missed 83 measured ones of various elements, three of them Sb's, by 10% in the median."}, "notes": ["The parameters are for atoms at rest. Velocities are for the γ ray of 37.13 keV. The coupling is eQVzz, for the ground level's tabulated quadrupole moment Q of −543 mb (Stone, IAEA, INDC(NDS)-0833, 2021).", "The isomer shift is against InSb, from the density at the nucleus by a straight line that is fitted to the measured shifts of 16 sites. In our tests that line put InSb itself at +0.47 mm/s, and not at zero. How well it ranks similar crystals hasn't been tested.", "Spin–orbit coupling is left out, which can move the gradients at and beside Sn and Sb. In our tests it moved some heavy elements' by next to nothing, and Bi's in Bi₂Se₃ by over half."], "structure": {"cell": {"a": 6.698, "b": 3.82, "c": 6.251, "beta": 91.13}, "sites": [["Sn", "1a", 0, 0, 0], ["Sb", "1e", 0.5, 0.5, 0], ["Se", "2m", 0.3307, 0, 0.2609], ["Se", "2n", 0.1557, 0.5, 0.7446]], "relaxed_in": "r²SCAN+rVV10", "starting_structure": "a calculated one from the Alexandria database"}, "values": {"sites": {"Sb": {"isomer_shift_mm_per_s": -3.72, "quadrupole_coupling_mm_per_s": -0.7, "Vzz_1e21_V_per_m2": 1.61, "asymmetry": 0.68, "Vzz_axis": "at 48° to its shortest bond (to Se)"}}}, "ground_state": {"method": "r²SCAN+rVV10", "program": "dft", "energy_above_hull_meV_per_atom": 38, "magnetic_order": "none"}, "notes_on_the_results": {"notes": ["By Löwdin's projections, Sb's valence shell holds 1.75 s and 2.54 p electrons, of which the p orbital along the axis of Vzz holds 0.83 electrons, and the two across it 0.85 each on average. These counts move charge from anions to cations, so they compare only between sites with like neighbours, and to about 0.03 electron. In our tests an imbalance of under 0.2 electron followed the gradient poorly. In a few test crystals an s electron was worth about −19 mm/s of shift, and a p electron +1."]}, "run_times": {"this_property": ["r²SCAN+rVV10 single point with electric field gradients, 2 runs (6 atoms): 8 s (1,176 k-points) and 36 s (2,430 k-points) on 16 vCPUs.", "r²SCAN+rVV10 single point (6 atoms, 560 k-points): 18 s on 16 vCPUs (Intel Xeon).", "Together these used 17 vCPU-minutes."]}}